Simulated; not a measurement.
{"property": "adsorption energy beyond DFT", "adsorbate": "CO", "adsorbate_name": "carbon monoxide", "adsorbate_formula": "CO", "surface": "TiN(111), with a full layer of O in the places of the next N, and H on one O in three", "series": ["Adsorption of light diatomic gases on TiN(111), with a full layer of O in the places of the next N, and H on one O in three, changing the molecule", "Adsorption of CO on the metals, nitrides and oxides that meet in selective deposition, changing the surface", "Adsorption of CO on TiN(111), changing how the surface is ended"], "definition": "The energy of the slab with one adsorbate, less those of the relaxed clean slab and the free adsorbate, so that a negative one means binding. It has no zero-point, thermal or spin–orbit term.", "slab": "The slab was cut from the bulk crystal, with 7 atomic layers, of which 4 are Ti. The lowest 3 are held at the bulk's places. A held layer of O covers its back. Its cell has 48 Ti, 36 N, 24 O and 4 H, and one adsorbate on one side, which is 1.08 per nm².", "structures": "A value beyond DFT is from single points on r²SCAN+rVV10's lattice and structures, and not at its own minimum. The structure with the adsorbate is the lowest found in which it stays whole, from poses that learned potentials proposed. No atom of it is within bonding distance of the surface, and it has no ordinary hydrogen bond.", "methods": {"RPA": "Exact exchange and the RPA's correlation on PBEsol's orbitals, with PAW, cutoffs of 570 eV for the orbitals and 200 eV for the response, and the DFT code's own corrections for that cutoff and for the mesh. It takes the whole slab, without spin, in a cell 26 Å high, with a shifted 2×2 mesh, and the free adsorbate in a box. The slab has Fermi–Dirac smearing of 0.1 eV.", "the functionals": "Plane-wave PAW DFT, with a dipole correction and Gaussian smearing of 0.2 eV, extrapolated to none. r²SCAN+rVV10 relaxed the slabs at a cutoff of 570 eV with a shifted 2×2 mesh, and their energies are single points with a shifted 3×3 mesh. rev-vdW-DF2 and vdW-DF2 each relaxed the lowest structure and its references again, with no search of its own (so a looser form may be lower in it) and with the slab scaled to its own lattice, at 510 eV (570 for vdW-DF2). The free adsorbate is in a box, at Γ with 0.01 eV of smearing. The DFT code's cutoffs are the middle of a smooth edge, and its single points have its search for lower electronic states. The slab's runs have no spin."}, "known_errors": {"beyond DFT": "This sort of face and adsorbate is unchecked against measurements. In tests of convergence alone, a finer mesh or a higher response cutoff moved the RPA by 0.01 eV (1%) on average.", "the functionals": "This sort of face wasn't checked against measurements. On others r²SCAN+rVV10 mostly bound small adsorbates too strongly, with mean errors of 23% for atoms, radicals and CO on bare metals, 31% for other molecules there and 41% on bare conducting compounds. Against the RPA on its own structures, on Cu, Ru, Mo and TiN, r²SCAN+rVV10 bound molecules more strongly by 0.42 eV on average (44%, in 38 cases), and atoms and radicals by 0.45 eV (12%, in 17). rev-vdW-DF2 did so by 21% and 13%. In 70 random cases, two searches that were at least as thorough as this one differed by over 0.05 eV in five (by up to 1.2 eV, or about 50%), and in a sixth only one of them found a minimum with the molecule whole. So a lower structure is missed in a few per cent or more. In 25 cases, 1.3 to 2 times the area moved the energy by 0.02 eV on average (1%), and 0.19 at most. On ten metallic faces two more held layers moved CO's and O's energies by 0.06 eV on average (2%), and by 0.13 at most."}, "notes": ["The full, ordered layer is an idealised ending."], "adsorption_energy_eV": {"RPA": -0.17, "r²SCAN+rVV10": -0.27, "rev-vdW-DF2": -0.24, "vdW-DF2": -0.24}, "agreement": "All the methods agree on the sign.", "structure": {"about": "In Å, from the slab's nearest atom, with z along the outward normal.", "cell_ang": [[10.347, 0.0, 0.0], [-5.174, 8.961, 0.0], [0.0, 0.0, 27.0]], "adsorbate": ["C 0.94 -1.61 1.41", "O 1.47 -2.54 1.77"], "nearest_atoms_of_the_slab": ["H 0.00 0.00 0.00", "H 2.52 -4.37 0.01", "O 2.52 -1.38 -1.06", "O -0.06 -2.87 -1.06", "O -0.06 0.11 -0.96", "O 2.53 -4.37 -0.95", "Ti 0.84 -1.44 -2.10", "Ti 3.43 -2.80 -2.08", "Ti 0.72 -4.36 -2.09", "O 2.53 1.61 -1.06"]}, "run_times": ["the RPA on PBEsol's orbitals, in the DFT code, 2 runs (112 to 114 atoms): 184 to 189 s each on one H200.", "the RPA on PBEsol's orbitals, for the free adsorbate, in the DFT code (2 atoms): 14 s on one H200."]}